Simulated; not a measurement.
{"formula": "Tl2TeBr6", "space_group": "P4/mnc", "property": "a calculation that gave no result", "of": "the gap in a hybrid that is tuned to an exact condition in this crystal", "method": {"name": "an optimally tuned hybrid, starting from the crystal as relaxed in r²SCAN+rVV10", "program": "Our DFT code; Quantum ESPRESSO 7.5 and the patched development version 8.0dev_s227 for the tuning; Wannier90 4.0.3", "in_general": "It is a PBE-based variant of Wing et al.'s hybrid (arXiv:2012.03278). Exact exchange has a share 1/ε∞ at long range. At short range it is tuned until removing an electron from a valence Wannier function costs its level's depth. Elements beyond Ni bring spin–orbit coupling. On 16 simple solids' measured cells, ours missed measured gaps by 0.13 eV on average, 0.4 at worst, allowing for omitted zero-point motion. Quantum ESPRESSO gives the energies, Wannier90 the function, pydefect the images' term and our DFT code the bands. Our own scripts find the share and the function's level and spread, and take spin–orbit coupling and off-mesh edges from a simpler hybrid."}, "notes": ["Its times may leave out other runs that it had begun."], "structure": {"cell": {"a": 7.28, "c": 10.987}, "sites": [["Tl", "4d", 0, 0.5, 0.25], ["Te", "2a", 0, 0, 0], ["Br", "4e", 0, 0, 0.2476], ["Br", "8h", 0.2052, 0.3097, 0]], "relaxed_in": "r²SCAN+rVV10", "starting_structure": "a measured one from the Crystallography Open Database"}, "notes_on_the_results": {"notes": ["The Wannier function is too spread out for the tuning's supercell."]}, "run_times": {"this_calculation": ["Our DFT code, r²SCAN DFPT permittivity and Born charges with their ground state (18 atoms, 36 k-points, further k-points of its own for the field's response): 39 s on 16 vCPUs (Intel Xeon)."]}}